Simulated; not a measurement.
{"formula": "TcBr3Cl", "space_group": "Cc", "property": "magnetic ordering temperature, exchange couplings and magnons", "method": {"name": "r²SCAN+rVV10 fit to collinear orders' energies, with a classical Monte Carlo", "program": "The DFT code and UppASD 6.0.2", "known_error": "On insulators in our tests, it came within a quarter of the measured ordering temperature for 8 of 17, and was mostly too high."}, "notes": ["These values belong to the calculated collinear order, which may well not be the real one, and another order would have others.", "The couplings are from the energies of collinear orders, with the relaxed crystal held. 14 runs were made, in cells of up to 20 atoms. The k-meshes have 18 to 40 points.", "The Curie–Weiss temperature is much rougher than an ordering temperature, and can have the wrong sign where couplings compete.", "A coupling's neighbours are the number of such pairs that an atom of its first site has, on average.", "With the same couplings, quantum spins S would have mean-field and Curie–Weiss temperatures (S + 1)/S times as large as these classical ones.", "The remaining notes are on the crystal's structure and ground state.", "Without a U, the gap in r²SCAN+rVV10 of a compound with moments on an open d shell can be several times too narrow.", "r²SCAN+rVV10 can choose the wrong magnetic order, or give one to a crystal that really has none."], "caution": "Some of these results are doubtful; see the notes after them.", "structure": {"cell": {"a": 7.279, "b": 14.551, "c": 6.308, "beta": 123.35}, "sites": [["Tc", "4a", 0, 0.0723, 0], ["Br", "4a", 0.2329, 0.061, 0.4792], ["Br", "4a", 0.2456, 0.1828, 1.0013], ["Br", "4a", 0.2637, 0.4404, 0.0209], ["Cl", "4a", 0.2705, 0.3222, 0.4973]], "relaxed_in": "r²SCAN+rVV10", "starting_structure": "a calculated one from the Alexandria database"}, "values": {"neel_temperature_K": null, "mean_field_temperature_K": null, "curie_weiss_temperature_K": -48, "model_keeps_the_order": null, "magnon_bandwidth_meV": null, "mean_spins_with_what_they_induce_μB": {"Tc": 3.0}, "chief_couplings": [{"pair": "Tc–Tc", "distance_Å": 3.79, "neighbours": 2, "spins": "half opposed", "J_meV": 4.47}, {"pair": "Tc–Tc", "distance_Å": 6.11, "neighbours": 2, "spins": "opposed", "J_meV": -3.61}, {"pair": "Tc–Tc", "distance_Å": 6.31, "neighbours": 2, "spins": "opposed", "J_meV": -3.87}, {"pair": "Tc–Tc", "distance_Å": 6.5, "neighbours": 2, "spins": "parallel", "J_meV": -0.91}, {"pair": "Tc–Tc", "distance_Å": 6.5, "neighbours": 2, "spins": "half opposed", "J_meV": -0.88}, {"pair": "Tc–Tc", "distance_Å": 7.28, "neighbours": 2, "spins": "opposed", "J_meV": -1.33}]}, "ground_state": {"method": "r²SCAN+rVV10", "program": "dft", "energy_above_hull_meV_per_atom": 5, "magnetic_order": "antiferromagnetic"}, "notes_on_the_results": {"notes": ["They are fitted to E = −Σ J e·e over pairs of unit vectors, so a positive J favours parallel spins. There are 6 couplings, out to 7.3 Å, which take in those of longer bonds. The fit misses the energies by 0.67 meV per spin, where those energies span 21 meV per spin. So large a misfit could hide weak couplings that matter, so the results are rough.", "All of one atom's couplings add up to: Tc +15.8 meV. In such a sum each counts as positive where it favours this order. In the model, parallel spins lie 14 meV per spin above this order, with the structure held.", "Cooled in UppASD, the model ends in a spiral or canted state, 1.1 meV per spin below this order. That gain is 12.0% of the cooled state's energy. In that state the Tc–Tc pairs at 3.79 Å that are opposed in this order have a mean cosine of +0.32, and the Tc–Tc pairs at 3.79 Å that are parallel in this order have a mean cosine of +0.26. The gain is under twice what the fit misses its own energies by, so it doesn't show which state is really lower.", "In a classical Monte Carlo (UppASD) the cooled state orders at 40 K, against 69 K in mean field. Since that state isn't the collinear order that was calculated, neither of its temperatures is given as a value."]}, "run_times": {"this_property": ["r²SCAN+rVV10 single point, 13 runs (spin-polarised): from 8 s (20 atoms, 20 k-points) to 25 s (20 atoms, 24 k-points) on 16 vCPUs, summing to 3.9 min.", "r²SCAN+rVV10 single point (10 atoms, 40 k-points, spin-polarised): 24 s on 4 vCPUs (Intel Xeon).", "UppASD, classical Heisenberg Monte Carlo temperature scan with the model's ground state (4 spins and 24 couplings per cell, supercells of some thousands of spins): 24 s on 16 vCPUs (AMD EPYC).", "Together these used 70 vCPU-minutes."]}}